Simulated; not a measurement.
{"formula": "K4Ge(P2S6)2", "space_group": "C2/c", "property": "Bader charges", "method": {"name": "r²SCAN+rVV10, with Bader's analysis of the density", "program": "our DFT code", "known_error": "In our tests on over 100 crystals, our DFT code's and VASP's mean charges of an element differed by 0.01 e in the median, and by about 0.3 e at most, in perchlorates, where our DFT code's match a calculation with all the electrons."}, "notes": ["Sites are numbered by element in the order of the structure's list, and are given only where an element's atoms differ by 0.05 e or more.", "A Bader charge is not an oxidation state: in a salt it's usually smaller, and in an alloy it also counts how the atoms share the space.", "Our own script averages the atoms' charges, and gives any maximum of the density on a bond between two like atoms of a non-metal or metalloid to those atoms.", "The remaining notes are on the crystal's structure and ground state.", "The gap in r²SCAN+rVV10 is typically 20 to 30% too narrow, by our tests."], "values": {"mean_charges_e": {"K": 0.85, "Ge": 1.39, "P": 1.46, "S": -0.89}, "charges_of_unlike_sites_e": {"S1": -0.99, "S2": -0.69, "S3": -0.96, "S4": -0.76, "S5": -0.98, "S6": -0.94}, "mean_basin_volumes_Å3": {"K": 21.9, "Ge": 12.6, "P": 10.9, "S": 32.3}}, "structure": {"cell": {"a": 11.992, "b": 7.764, "c": 23.176, "beta": 99.81}, "sites": [["K", "8f", 0.0972, 0.0883, 0.1857], ["K", "8f", 0.1845, 0.4766, 0.545], ["Ge", "4e", 0, 0.541, 0.25], ["P", "8f", 0.0963, 0.2844, 0.8748], ["P", "8f", 0.1494, 0.437, 0.3839], ["S", "8f", 0.0409, 0.2999, 0.4199], ["S", "8f", 0.0678, 0.323, 0.6789], ["S", "8f", 0.0789, 0.2067, 0.9532], ["S", "8f", 0.1444, 0.3748, 0.2918], ["S", "8f", 0.1915, 0.1484, 0.8289], ["S", "8f", 0.1906, 0.0686, 0.5777]], "relaxed_in": "r²SCAN+rVV10", "starting_structure": "a measured one from the Crystallography Open Database"}, "ground_state": {"method": "r²SCAN+rVV10", "program": "our DFT code", "energy_above_hull_meV_per_atom": 0, "magnetic_order": "none"}, "run_times": {"this_property": ["Our DFT code, r²SCAN+rVV10 single point with Bader charges (42 atoms, 48 k-points): 38 s on 16 vCPUs (AMD EPYC)."]}}